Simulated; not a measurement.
{"formula": "Li3HTe", "space_group": "Pm-3m", "property": "refractive index and optical absorption", "method": {"name": "r²SCAN by independent particles, moved to HSE06's gap, without excitons, local fields, phonons or spin–orbit coupling", "program": "dft", "known_error": "In our tests on 54 crystals with direct gaps over 1.2 eV, it missed the refractive index measured below the gap by 3% on average, while Abbe numbers were about a quarter too high, and absorption near the edge was often only half the measured."}, "notes": ["The onsets share the error of HSE06's gap. In our tests on 150 semiconductors to which it gave 1 to 4 eV, HSE06 missed the measured gap by 0.3 eV on average, and was up to about 1 eV too narrow in ionic ones.", "The remaining notes are on the crystal's structure and ground state.", "The gap in r²SCAN is typically 20 to 30% too narrow, by our tests."], "values": {"refractive_index_at_long_wavelengths": 2.39, "electronic_permittivity": 5.69, "refractive_index_at_589_nm": 2.53, "abbe_number": 13, "onset_of_direct_absorption_at_1_per_μm_eV": 4.54, "onset_above_band_gap_eV": 0.92, "onset_of_direct_absorption_at_10_per_μm_eV": 4.56, "direct_absorption_at_589_nm_per_μm": 0, "efficiency_of_an_ideal_solar_cell_0.5_μm_thick_by_direct_absorption_percent": 0.0}, "structure": {"cell": {"a": 4.196}, "sites": [["Li", "3c", 0, 0.5, 0.5], ["H", "1b", 0.5, 0.5, 0.5], ["Te", "1a", 0, 0, 0]], "relaxed_in": "r²SCAN", "starting_structure": "a calculated one from the Alexandria database"}, "ground_state": {"method": "r²SCAN", "program": "dft", "energy_above_hull_meV_per_atom": 29, "magnetic_order": "none"}, "notes_on_the_results": {"notes": ["Every transition is moved up by 0.11 eV, which makes the least direct gap 4.54 eV, as in HSE06. The band gap in HSE06 is 3.62 eV, and without phonons nothing is absorbed between the two.", "The transition across r²SCAN's least direct gap, at X, is allowed: its Kane energy 2|p|²/m is 9.61 eV, as a mean over polarisations. That is summed over the 2 transitions within about 0.03 eV of the lowest.", "Up to 12 eV, the mean ε₂, smoothed by 0.1 eV, has peaks of 20 at 4.8 eV and 15 at 6.4 eV."]}, "run_times": {"this_property": ["HSE06 single point with band energies (5 atoms, 5×5×5 k-mesh, bands at 7 k-points): 7 s on 16 vCPUs (AMD EPYC).", "r²SCAN single point with independent-particle optics (5 atoms, 256 k-points, 30 bands, k·p interpolation between the k-points): 18 s on 4 vCPUs (AMD EPYC).", "r²SCAN single point with independent-particle optics (5 atoms, 256 k-points, 1 k-point for the optics, 10 empty bands): 4 s on 4 vCPUs (AMD EPYC).", "Together these used 3.3 vCPU-minutes."]}}